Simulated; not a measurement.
{"formula": "SiO2", "space_group": "C222_1", "property": "electric field gradients and quadrupole couplings", "method": {"name": "r²SCAN", "program": "dft", "known_error": "In our tests on 74 crystals, 83 quadrupole couplings of various elements lay typically 10% from the measured ones, and within 25% four times in five, though small ones can be far off."}, "notes": ["The gradients are for atoms at rest. Vzz is the tensor's principal value of largest size. A coupling is the size of eQVzz/h, for the isotope's tabulated quadrupole moment Q (Stone, IAEA, INDC(NDS)-0833, 2021). A site's number counts its element's sites in the structure's order.", "The remaining notes are on the crystal's structure and ground state.", "The gap in r²SCAN is typically 20 to 30% too narrow, by our tests."], "caution": "The crystal's structure or ground state is in some doubt; see the notes after the results.", "structure": {"cell": {"a": 4.932, "b": 8.827, "c": 8.202}, "sites": [["Si", "8c", 0.0914, 0.1639, 0.0628], ["O", "4a", 0.1912, 0, 0], ["O", "4b", 0, 0.1544, 0.25], ["O", "8c", 0.1593, 0.2187, 0.549]], "relaxed_in": "r²SCAN", "starting_structure": "a calculated one from the Materials Project"}, "values": {"sites": {"Si": {"Vzz_1e21_V_per_m2": 0.34, "asymmetry": 0.38}, "O1": {"Vzz_1e21_V_per_m2": 9.1, "asymmetry": 0.2, "Vzz_axis": "at 18° to its shortest bond (to Si)", "isotope": "17O", "quadrupole_coupling_size_MHz": 5.64, "highest_NQR_line_MHz": 1.68}, "O2": {"Vzz_1e21_V_per_m2": 10.0, "asymmetry": 0.03, "Vzz_axis": "towards a neighbouring Si", "isotope": "17O", "quadrupole_coupling_size_MHz": 6.2, "highest_NQR_line_MHz": 1.86}, "O3": {"Vzz_1e21_V_per_m2": 9.11, "asymmetry": 0.19, "Vzz_axis": "at 18° to its shortest bond (to Si)", "isotope": "17O", "quadrupole_coupling_size_MHz": 5.64, "highest_NQR_line_MHz": 1.68}}}, "ground_state": {"method": "r²SCAN", "program": "dft", "energy_above_hull_meV_per_atom": 9, "magnetic_order": "none"}, "notes_on_the_results": {"notes": ["By Löwdin's projections, O1's p orbital along the axis of Vzz holds 1.59 electrons, and the two across it 1.82 each on average; O2's p orbital along the axis of Vzz holds 1.60 electrons, and the two across it 1.83 each on average; O3's p orbital along the axis of Vzz holds 1.59 electrons, and the two across it 1.82 each on average. These counts move charge from anions to cations, so they compare only between sites with like neighbours, and to about 0.03 electron. In our tests such counts followed large changes of a gradient, but not always those of about 10%.", "The remaining notes are on the crystal's structure and ground state.", "The crystal's relaxation moved far from the starting structure.", "The crystal lies 9 meV per atom above another structure of this formula, a measured one (COD 9005017) in space group P3_221."]}, "run_times": {"this_property": ["r²SCAN single point with electric field gradients (12 atoms, 240 k-points): 12 s on 4 vCPUs (AMD EPYC).", "r²SCAN single point (12 atoms, 240 k-points): 16 s on 4 vCPUs (AMD EPYC).", "Together these used 1.9 vCPU-minutes."]}}